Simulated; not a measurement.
{"formula": "Y2Ni3Ga5", "space_group": "Ibam", "property": "Bader charges", "method": {"name": "r²SCAN, with Bader's analysis of the density", "program": "our DFT code", "known_error": "In our tests on over 100 crystals, our DFT code's and VASP's mean charges of an element differed by 0.01 e in the median, and by about 0.3 e at most, in perchlorates, where our DFT code's match a calculation with all the electrons."}, "notes": ["Sites are numbered by element in the order of the structure's list, and are given only where an element's atoms differ by 0.05 e or more.", "A Bader charge is not an oxidation state: in a salt it's usually smaller, and in an alloy it also counts how the atoms share the space.", "Our own script averages the atoms' charges, and gives any maximum of the density on a bond between two like atoms of a non-metal or metalloid to those atoms.", "Electrons between the atoms, as in an electride, count as an atom's unless the density has a maximum there."], "caution": "The crystal's structure or ground state is in some doubt; see the notes after the results.", "structure": {"cell": {"a": 9.767, "b": 12.157, "c": 5.503}, "sites": [["Y", "8j", 0.2251, 0.3595, 0], ["Ni", "4a", 0, 0, 0.25], ["Ni", "8j", 0.0942, 0.6428, 0], ["Ga", "4b", 0.5, 0, 0.25], ["Ga", "8g", 0, 0.2123, 0.25], ["Ga", "8j", 0.1696, 0.0925, 0]], "relaxed_in": "r²SCAN", "starting_structure": "a calculated one from the Alexandria database"}, "values": {"mean_charges_e": {"Y": 1.69, "Ni": -0.66, "Ga": -0.28}, "charges_of_unlike_sites_e": {"Ni1": -0.41, "Ni2": -0.79, "Ga1": -0.13, "Ga2": -0.25, "Ga3": -0.37}, "mean_basin_volumes_Å3": {"Y": 15.3, "Ni": 15.7, "Ga": 17.1}}, "ground_state": {"method": "r²SCAN", "program": "our DFT code", "energy_above_hull_meV_per_atom": 0, "magnetic_order": "antiferromagnetic", "kind_of_order_is_decided_in_this_method": false}, "notes_on_the_results": {"notes": ["The remaining notes are on the crystal's structure and ground state.", "The magnetic order is undecided, since the lowest states are too close to rank with confidence. DFT often gives a metal weak moments that the real one lacks, so this one's may not be real."]}, "run_times": {"this_property": ["Our DFT code, r²SCAN single point with Bader charges (40 atoms, 144 k-points, spin-polarised): 12 min on 16 vCPUs (Intel Xeon)."]}}